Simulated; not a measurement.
{"formula": "BaPdV2O8", "space_group": "P-3", "property": "large polarons", "method": {"name": "r²SCAN, by Fröhlich's model and Feynman's solution of it, from the band masses, the Born charges and the vibrations at Γ", "program": "dft", "known_error": "In our tests on six simple semiconductors and halides, the electrons' coupling lay within 20% of the value that follows from measurements in five (listed by Devreese, arXiv:cond-mat/0004497) and was half of it in CuCl (whose measured phonon we took from memory), and holes, edges of d or f bands and compounds of Pb, Bi or Po weren't tested."}, "notes": ["Masses are in electron masses, at the polar phonons' energy from each band edge, and α is the Fröhlich coupling. The model leaves out short-range forces, which can trap a carrier whatever its α.", "Here k is in the reciprocal vectors of the cell that is given.", "The remaining notes are on the crystal's structure and ground state.", "In our tests on thirteen oxides of pentavalent V, the gap in r²SCAN was from 13% narrower than the measured one to 30% wider, and more often wider."], "structure": {"cell": {"a": 5.148, "c": 7.414}, "sites": [["Ba", "1a", 0, 0, 0], ["Pd", "1b", 0, 0, 0.5], ["V", "2d", "1/3", "2/3", 0.2785], ["O", "2d", "1/3", "2/3", 0.0553], ["O", "6g", 0.0368, 0.3176, 0.3366]], "relaxed_in": "r²SCAN", "starting_structure": "a calculated one from the Alexandria database"}, "values": {"electron_frohlich_coupling": 4.5, "electron_polaron_binding_meV": 231, "electron_polaron_mass_m_e": null, "hole_frohlich_coupling": 3.23, "hole_polaron_binding_meV": 166, "hole_polaron_mass_m_e": 6.2, "mean_longitudinal_polar_phonon_meV": 49}, "ground_state": {"method": "r²SCAN", "program": "dft", "energy_above_hull_meV_per_atom": 23, "magnetic_order": "none"}, "notes_on_the_results": {"notes": ["ε∞ is 5.25 and ε₀ is 11.6, and 1/ε∞ − 1/ε₀, as a mean over directions, is 0.104. The longitudinal polar modes that screen most lie between 11 and 116 meV. One mean stands for them only roughly.", "Electrons, at a point near k = (0.32, −0.13, 0.24): the conductivity mass is 6.8, and α uses ⟨√m⟩² = 5.2. Summed over the polar modes, α is 4.50, and with a mean phonon of 48 meV the length √(ħ/2mω) is 3.9 Å. The polaron is bound by 231 meV, and its mass is 25. With the band's anisotropy, the coupling adds to the polaron's mass, to first order, as α = 5.21 would in a round band. By direction and band, the masses run from about 2.8 to 16 or more, so one mass stands for them only roughly. So heavy a carrier, with so short a length, may really be a small polaron, which this model doesn't describe. The band is no ellipsoid, and by a rough estimate its warping could change the polaron's mass by over a fifth. So the polaron's mass counts as no value.", "Holes, at a point near k = (0.66, −0.34, 0.42): the conductivity mass is 2.9, and α uses ⟨√m⟩² = 2.8. Summed over the polar modes, α is 3.23, and with a mean phonon of 49 meV the length √(ħ/2mω) is 5.3 Å. The polaron is bound by 166 meV, and its mass is 6.2. With the band's anisotropy, the coupling adds to the polaron's mass, to first order, as α = 3.61 would in a round band. So heavy a carrier, with so short a length, may really be a small polaron, which this model doesn't describe.", "Each band within 0.12 eV of an edge is calculated out to 0.4 Å⁻¹ from it, and interpolated smoothly between the calculated directions. The conductivity mass is from the carriers' mean squared speed in those bands, by Boltzmann's weights. Their kT is set to two fifths of the phonons' energy, so that a parabolic band's current would be carried at that energy.", "For the coupling and the range of masses, a band is taken as a parabola in each direction, which understates α and the polaron's mass where it flattens further out. Where it doesn't reach the phonons' energy, the parabola is fitted where it comes nearest to that, and is rough. In the coupling, a split-off band counts by its Boltzmann factor at 300 K, or is left out if it's over 0.04 eV away and flat in some direction. A polaron's mass is the conductivity mass times the factor that Feynman's whole solution gives for the ellipsoid that best fits its band."]}, "run_times": {"this_property": ["r²SCAN DFPT Γ-point phonons, permittivity and Born charges with their ground state (12 atoms, 81 k-points, further k-points of its own for the field's response): 24 s on 16 vCPUs (Intel Xeon).", "r²SCAN single point with band energies, 2 runs (12 atoms, 75 k-points, bands at 393 k-points): 7 to 13 s each on 16 vCPUs.", "r²SCAN single point with band energies, 2 runs (12 atoms, 75 k-points, bands at 1 k-point): 8 to 10 s each on 4 vCPUs (Intel Xeon).", "Together these used 13 vCPU-minutes."]}}